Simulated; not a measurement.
{"formula": "IrPt4Cu3", "space_group": "I4/mmm", "property": "optical response and colour of a metal", "method": {"name": "r²SCAN", "program": "dft", "known_error": "In our tests on 21 metals, its reflectance near 633 nm missed the measured one by 4 percentage points in the median, but by 19 to 28 in copper, TiN and AuAl₂, and in an earlier test by 38 in VN."}, "notes": ["The spectrum is that of independent particles, without local fields or spin–orbit coupling. The free electrons' damping isn't calculated, but taken as 0.1 eV. The transitions between bands are smeared by 0.1 eV, and their lifetimes, which would smooth peaks and dips, are left out.", "A reflectance is a flat surface's at normal incidence, and the colour is that of its mirror reflection in daylight. They and ε are means over polarisations. The film is free-standing and has that mean ε, and the sunlight is AM1.5G. The sphere is far smaller than the wavelength, and a value for a range is a mean over photon energy.", "r²SCAN puts the filled d bands of Cu too high, so any transitions from them begin too low, in a true metal by some tenths of an eV.", "The lowest plasmon is taken as the first energy at which ε₁ rises through zero with an ε₂ under 2, or under 5 if that zero is sharp. The strongest peak of energy loss can lie far higher. Over 8 eV ε₁ often grazes zero, so the plasmon can be many eV wide, and another zero could have counted. Its energy hasn't been tested against measurement."], "structure": {"cell": {"a": 3.843, "c": 14.961}, "sites": [["Ir", "2a", 0, 0, 0], ["Pt", "8g", 0, 0.5, 0.1264], ["Cu", "2b", 0, 0, 0.5], ["Cu", "4e", 0, 0, 0.2503]], "relaxed_in": "r²SCAN", "starting_structure": "a calculated one from the Alexandria database"}, "values": {"unscreened_plasma_energy_of_free_electrons_eV": 4.58, "least_unscreened_plasma_energy_over_polarisations_eV": 3.28, "polarisation_of_plasmon_and_onset": "across c", "lowest_plasmon_eV": 23.27, "interband_onset_eV": null, "reflectance_percent": {"450 nm": 68, "550 nm": 70, "633 nm": 72, "650 nm": 73}, "permittivity_at_633_nm": {"ε1": -18, "ε2": 27}, "interband_ε2": {"0.5 eV": 131, "0.75 eV": 77, "1 eV": 71, "1.25 eV": 82, "1.5 eV": 48, "2 eV": 26, "3 eV": 13, "5 eV": 4.8}, "plasmonic_quality_−ε1/ε2_at_633_nm": 0.64, "colour_CIELAB": {"L*": 87, "a*": 0, "b*": 2, "C*": 2}, "sunlight_absorbed_by_an_opaque_piece_percent": 27, "daylight_through_a_10_nm_film_percent": 15, "width_of_hyperbolic_range_eV": 0.0, "absorption_of_a_small_sphere_in_water_um2_per_um3": {"400 to 700 nm": 11, "700 to 1350 nm": 2.2}, "mean_interband_ε2_from_800_to_2500_nm": 77}, "ground_state": {"method": "r²SCAN", "program": "dft", "energy_above_hull_meV_per_atom": 50, "magnetic_order": "none"}, "notes_on_the_results": {"notes": ["The free electrons' plasma energy is 4.58 eV (5.1 across c and 3.3 along c). The plasmon is given for light polarised across c, where the crystal conducts best. That polarisation's ε₁ first rises through zero at 6.16 eV, but with an ε₂ of 4.0 that is too damped to count as a plasmon. With such a loss a zero counts only if its width is under a fifth of its energy, and this one's width is 3.09 eV. The lowest zero that is sharp, or has little loss, is the plasmon at 23.27 eV.", "For light polarised across c, the ε₂ of the transitions between bands is already over 1 at 0.3 eV, the lowest energy that is looked at, so no onset is given. A clear window, in which it stays under 1 just above the plasmon, is looked for only where the plasmon lies under 5 eV.", "The absorption of a small sphere of it in water has no strong, clear peak between 0.5 and 5 eV, but rises to 110 μm² per μm³ by 5 eV. The sphere's plasmon needs ε₁ near −3.5 and a small ε₂.", "From 0.3 eV, the lowest energy that is looked at, to 1.28 eV, ε₁ is negative for one polarisation and positive for another, and that is the widest of several such stretches. But to count as hyperbolic it has to be larger in size than ε₂ in both, and no such range is 0.05 eV wide. Within that stretch it comes nearest at 1.18 eV, where ε is −21 + 83i across c and 22 + 89i along c."]}, "run_times": {"this_property": ["r²SCAN single point with independent-particle optics (8 atoms, 512 k-points, 134 bands, k·p interpolation between the k-points): 1.9 min on 4 vCPUs (AMD EPYC)."]}}